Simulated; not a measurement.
{"material": "amorphous SiO₂/largely crystalline HfO₂ with an oxide layer of 50% Al and 50% Ho, at 10.9×10¹⁴ cations/cm²", "family": "thinner and thicker dipole layers between amorphous silica and largely crystalline hafnia", "design": {"dopant": "Al", "codopant": "Ho", "share": 50, "cations": 12}, "added_cations_1e14_per_cm2": {"Al": 5.44, "Ho": 5.44}, "method": "Learned potentials made this structure. NEP89 quenched the two films, and PET-MAD relaxed them, and then, with every mass set to 25 u, melted the middle of the stack at 5000 K, held it at 3200 K for 4.5 ps, cooled it to 1400 K in 9 ps and then to 100 K, and relaxed it. r²SCAN in our DFT code at 500 eV (PAW, Γ point, dipole correction) then relaxed it for up to 12 steps, towards 0.12 eV/Å. Atoms tagged 0 stayed where the potentials put them, and those tagged 2 moved as one body. The undoped stacks' and crystalline oxides' values were calculated beforehand in our DFT code, with the same PAW files. A threshold shift is the vacuum step of a blank, which is the same stack with a layer of HfO₂, less this stack's. The learned potential is poor for open 4f shells, so it melted Y in place of Ho, and only the DFT relaxation tells the two apart. There Ho is trivalent, with its 4f electrons held in the core, so their levels are left out of the gap. The blank's layer has as many cations as this one. What HSE06 adds to the blank is taken from a blank with eight. No cell was tested for whether bonds still join the silica to the hafnia.", "check_against_measurements": "At this dose the method failed its check. With La, Al and Y, mean shifts from the blank were 0.37 V off, where predicting no shift gives 0.29, though the three came out in the measured order. From the stack with no layer, which wasn't the check's zero, they were 0.20 V off. The measured values were interpolated or scaled from other doses, and the other elements and quantities are unchecked at this one. Measured with Al alone, in other stacks: +40 mV for each 10¹⁴/cm² (Suarez-Segovia et al., IEEE Electron Device Letters), and +0.12 V for 0.56 nm of its oxide (Zheng et al., IEEE Transactions on Electron Devices, 2022). No measured shift was compared for Ho.", "limits": "There is no silicon channel, gate metal or fixed charge, and the layer was put at the interface by hand. The potentials have no explicit long-range electrostatics. PET-MAD's energies favour large dipoles more than r²SCAN's do, so it probably exaggerates differences between layers. The slab's free faces can set its gap. The melt's height is fixed by an assumed volume for each oxide, which the added thickness mostly repeats.", "note": "This is one small glass. Its step scatters from glass to glass by 0.6 to 1.2 V, depending on the layer, so only the mean of many is a prediction. A state's shares are as our DFT code divides it among the atoms, and another division would give other shares.", "caution": "Some of these results are doubtful; see the notes after them.", "zero_of_the_shifts": "The blank only adds HfO₂ to HfO₂, which should shift nothing, yet its vacuum step lies 0.41 ± 0.05 V from that of the stack with no layer, for an unknown cause. So the zero of these shifts is unsure by about that much, and those from the blank were mostly more negative than the measured ones. This layer's mean shift is negative from the blank and positive from the stack with no layer, so the calculation doesn't show which way it moves a threshold.", "threshold_shift_of_all_cells_V": {"mean": -0.282, "standard_error": 0.087, "cells": 128, "mean_from_the_stack_with_no_layer": 0.128}, "r2SCAN": {"vacuum_step_hafnia_less_silica_eV": -0.513, "slab_gap_eV": 3.942, "highest_filled_state_shares": {"Si": 0.0, "O": 0.95, "Hf": 0.05, "Ho": 0.0, "Al": 0.0}, "lowest_empty_state_shares": {"Si": 0.03, "O": 0.48, "Hf": 0.37, "Ho": 0.05, "Al": 0.07}, "threshold_shift_V": -1.002, "largest_force_left_eV_per_angstrom": 0.109, "dopants": {"Al": {"effective_coordination_number": 4.13, "oxygen_bond_angstrom": 1.796, "share_of_its_oxygens_on_Si": 0.5, "share_of_its_oxygens_on_Hf": 0.45}, "Ho": {"effective_coordination_number": 5.08, "oxygen_bond_angstrom": 2.278, "share_of_its_oxygens_on_Si": 0.5, "share_of_its_oxygens_on_Hf": 0.54}}, "Si_O_Si_bridges": 39, "oxygens_on_one_Si": 18, "O_O_bonds": 0}, "structure_from_the_learned_potentials": {"cell_angstrom": [10.5, 10.5, 30.0], "elements": "Si Si O O O Si O Si Si O O Si O O Si O O O O O O Si O O Si Si Si Si O O O Si O O O O Si O Si O O O O O Si O O O Si O O Si O Si O O Si O O O Si O Si O O O O O Si O Si O Hf O Hf O O O O O O O O O Hf Hf Hf Hf O O O O O O O Hf Hf Hf O O O O O Hf Hf O O O O Hf O Hf O O O Hf O Hf Hf O Hf O O Hf O O O O Hf Hf Hf O Hf O O O O O Hf O Hf O O O O Ho Al Ho O O O Ho O O Ho Al O O O Ho Ho O O Al Al O Al O O O O Al O O", "tags": "110100111011100001001011010000100110001000000011011111000101111100111011111111111121212121222112112221222221222212122122121212212121112121111222111111111111111111111111111111", "positions_angstrom": [[8.579, 6.633, 11.972], [5.689, 7.517, 9.511], [6.332, 1.3, 5.192], [5.808, 3.15, 13.438], [5.314, 8.679, 8.399], [4.929, 1.329, 6.046], [2.153, 0.554, 11.343], [7.695, 3.879, 10.573], [1.256, 9.708, 11.531], [9.841, 3.925, 6.919], [3.779, 4.236, 12.149], [0.865, 9.83, 14.464], [1.36, 3.296, 11.636], [1.359, 10.039, 5.438], [8.41, 9.022, 7.386], [3.289, 8.158, 5.619], [5.456, 6.79, 6.415], [7.891, 5.348, 11.283], [3.045, 9.826, 7.631], [9.927, 9.384, 6.957], [4.353, 6.569, 10.025], [8.284, 3.799, 7.38], [2.984, 2.455, 9.768], [9.95, 5.73, 15.684], [10.483, 0.13, 6.084], [4.441, 6.404, 15.535], [7.74, 1.018, 5.966], [6.879, 6.454, 7.11], [4.402, 2.863, 6.126], [0.426, 1.409, 6.954], [0.089, 9.682, 10.389], [3.821, 6.833, 6.398], [3.861, 0.31, 5.355], [4.495, 1.723, 11.811], [1.78, 1.27, 19.043], [8.003, 7.577, 6.781], [0.567, 2.962, 7.345], [3.082, 6.84, 7.876], [1.692, 3.445, 10.038], [7.867, 2.301, 6.953], [8.279, 9.181, 8.978], [9.19, 0.723, 5.212], [6.716, 6.516, 8.729], [3.444, 5.372, 5.771], [4.472, 10.071, 8.405], [1.948, 3.514, 6.771], [2.465, 9.809, 14.692], [4.238, 0.022, 9.916], [2.856, 9.693, 6.001], [2.776, 2.466, 13.892], [8.475, 2.739, 11.391], [3.33, 5.734, 9.033], [6.012, 8.153, 10.928], [10.004, 1.425, 16.373], [8.104, 3.951, 8.972], [0.556, 2.949, 8.963], [3.469, 4.04, 6.721], [0.403, 10.13, 12.906], [7.447, 10.14, 6.748], [7.245, 4.924, 15.066], [5.092, 3.261, 12.007], [2.236, 8.473, 11.738], [2.388, 3.693, 12.931], [1.69, 4.913, 13.698], [3.98, 4.497, 8.226], [5.157, 0.792, 7.579], [2.079, 5.039, 9.796], [8.191, 9.984, 11.511], [3.451, 1.199, 10.67], [7.414, 4.981, 6.685], [9.037, 9.152, 10.414], [9.139, 7.593, 10.826], [7.497, 3.407, 19.886], [7.03, 6.897, 18.644], [7.413, 6.669, 20.596], [7.756, 4.036, 17.856], [1.608, 8.35, 18.209], [8.774, 4.932, 20.697], [2.913, 4.817, 17.899], [8.082, 9.16, 19.3], [2.373, 2.475, 21.22], [9.439, 7.536, 21.014], [2.393, 9.546, 24.8], [5.936, 8.038, 21.134], [2.391, 2.861, 23.274], [1.597, 0.448, 20.748], [5.89, 8.11, 23.28], [8.855, 4.031, 16.154], [4.141, 6.707, 22.794], [7.386, 0.015, 17.171], [9.392, 9.542, 24.804], [7.64, 9.229, 22.987], [2.39, 1.485, 24.747], [0.113, 6.396, 19.105], [3.46, 0.913, 16.73], [4.143, 0.196, 24.371], [2.168, 6.318, 18.841], [8.585, 0.581, 19.138], [2.391, 6.736, 24.749], [0.641, 9.229, 22.984], [0.644, 6.708, 22.793], [7.783, 7.685, 15.544], [0.641, 3.979, 22.981], [5.891, 2.862, 23.274], [7.642, 0.195, 24.373], [2.389, 4.294, 24.801], [7.64, 6.709, 22.793], [1.946, 5.419, 20.575], [4.14, 1.458, 22.79], [7.642, 5.445, 24.373], [0.644, 1.457, 22.788], [9.391, 2.861, 23.274], [5.474, 10.194, 15.738], [5.892, 4.29, 24.803], [6.226, 5.106, 20.182], [4.141, 5.445, 24.375], [7.642, 1.457, 22.79], [7.071, 8.46, 17.416], [0.642, 5.445, 24.372], [9.392, 6.732, 24.747], [10.173, 8.414, 19.121], [4.142, 3.98, 22.986], [3.998, 7.093, 19.143], [9.391, 8.111, 23.278], [9.234, 8.121, 17.397], [4.144, 9.232, 22.983], [9.391, 1.481, 24.743], [4.438, 2.643, 18.601], [2.392, 8.112, 23.277], [4.287, 8.771, 20.26], [0.642, 0.196, 24.37], [9.935, 0.501, 17.655], [4.214, 2.178, 20.56], [10.345, 10.174, 20.17], [5.891, 9.539, 24.808], [3.042, 7.119, 15.693], [9.392, 4.292, 24.801], [2.388, 8.85, 21.038], [5.354, 0.923, 17.611], [3.933, 0.277, 20.322], [0.07, 5.741, 21.025], [5.892, 1.48, 24.741], [7.642, 3.98, 22.984], [5.888, 6.731, 24.749], [5.193, 9.549, 12.984], [9.162, 1.649, 13.057], [6.94, 9.431, 12.647], [5.302, 5.425, 18.232], [0.24, 0.719, 15.11], [9.007, 2.196, 20.319], [6.058, 3.641, 10.774], [4.221, 7.782, 12.231], [6.805, 1.597, 19.004], [9.697, 6.232, 13.024], [4.137, 0.734, 14.25], [7.077, 0.674, 15.505], [5.973, 2.787, 21.194], [4.668, 4.793, 15.849], [8.541, 1.873, 15.733], [2.378, 2.645, 17.565], [3.236, 9.028, 16.793], [0.165, 8.524, 15.019], [5.059, 9.453, 18.332], [9.559, 7.481, 15.816], [0.005, 5.09, 14.014], [5.193, 6.648, 14.074], [6.965, 6.624, 14.43], [7.558, 0.216, 13.865], [7.483, 7.502, 12.929], [9.632, 3.568, 14.17], [5.966, 2.165, 15.887], [5.861, 3.746, 15.062], [5.425, 7.132, 16.646], [0.112, 2.897, 16.763]]}, "structure_after_r2SCAN": {"cell_angstrom": [10.5, 10.5, 30.0], "elements": "Si Si O O O Si O Si Si O O Si O O Si O O O O O O Si O O Si Si Si Si O O O Si O O O O Si O Si O O O O O Si O O O Si O O Si O Si O O Si O O O Si O Si O O O O O Si O Si O Hf O Hf O O O O O O O O O Hf Hf Hf Hf O O O O O O O Hf Hf Hf O O O O O Hf Hf O O O O Hf O Hf O O O Hf O Hf Hf O Hf O O Hf O O O O Hf Hf Hf O Hf O O O O O Hf O Hf O O O O Ho Al Ho O O O Ho O O Ho Al O O O Ho Ho O O Al Al O Al O O O O Al O O", "tags": "110100111011100001001011010000100110001000000011011111000101111100111011111111111121212121222112112221222221222212122122121212212121112121111222111111111111111111111111111111", "positions_angstrom": [[8.574, 6.542, 11.905], [5.699, 7.526, 9.509], [6.332, 1.3, 5.192], [5.899, 3.076, 13.312], [5.314, 8.679, 8.399], [4.929, 1.329, 6.046], [2.109, 0.523, 11.276], [7.654, 3.793, 10.545], [1.232, 9.669, 11.454], [9.841, 3.925, 6.919], [3.78, 4.167, 12.149], [0.817, 9.723, 14.356], [1.377, 3.238, 11.617], [1.359, 10.039, 5.438], [8.41, 9.022, 7.386], [3.289, 8.158, 5.619], [5.456, 6.79, 6.415], [7.872, 5.246, 11.262], [3.045, 9.826, 7.631], [9.927, 9.384, 6.957], [4.366, 6.571, 10.019], [8.284, 3.799, 7.38], [2.988, 2.433, 9.729], [9.88, 5.63, 15.563], [10.483, 0.13, 6.084], [4.329, 6.229, 15.326], [7.74, 1.018, 5.966], [6.879, 6.454, 7.11], [4.402, 2.863, 6.126], [0.426, 1.409, 6.954], [0.088, 9.608, 10.301], [3.821, 6.833, 6.398], [3.861, 0.31, 5.355], [4.458, 1.667, 11.789], [1.692, 1.142, 18.746], [8.003, 7.577, 6.781], [0.567, 2.962, 7.345], [3.082, 6.84, 7.876], [1.703, 3.426, 10.032], [7.867, 2.301, 6.953], [8.279, 9.181, 8.978], [9.19, 0.723, 5.212], [6.716, 6.516, 8.729], [3.444, 5.372, 5.771], [4.472, 10.071, 8.405], [1.948, 3.514, 6.771], [2.422, 9.665, 14.543], [4.226, -0.006, 9.911], [2.856, 9.693, 6.001], [2.784, 2.379, 13.884], [8.403, 2.613, 11.324], [3.331, 5.733, 9.036], [6.01, 8.185, 10.922], [9.911, 1.314, 16.247], [8.104, 3.951, 8.972], [0.556, 2.949, 8.963], [3.469, 4.04, 6.721], [0.357, 10.074, 12.809], [7.447, 10.14, 6.748], [7.172, 4.807, 14.953], [5.084, 3.193, 11.949], [2.205, 8.428, 11.642], [2.393, 3.606, 12.924], [1.675, 4.812, 13.688], [3.98, 4.497, 8.226], [5.157, 0.792, 7.579], [2.09, 5.026, 9.801], [8.197, 9.9, 11.482], [3.42, 1.171, 10.643], [7.414, 4.981, 6.685], [9.048, 9.083, 10.39], [9.109, 7.509, 10.747], [7.395, 3.283, 19.697], [6.96, 6.709, 18.347], [7.361, 6.574, 20.309], [7.616, 3.859, 17.655], [1.568, 8.228, 17.957], [8.699, 4.801, 20.394], [2.804, 4.644, 17.631], [7.966, 8.968, 19.144], [2.274, 2.309, 20.944], [9.393, 7.376, 20.756], [2.302, 9.34, 24.523], [5.846, 7.873, 20.866], [2.299, 2.655, 22.998], [1.514, 0.321, 20.451], [5.799, 7.904, 23.004], [8.799, 3.932, 16.008], [4.05, 6.501, 22.518], [7.312, -0.092, 17.042], [9.301, 9.336, 24.528], [7.549, 9.023, 22.711], [2.299, 1.279, 24.47], [0.039, 6.258, 18.822], [3.415, 0.719, 16.516], [4.052, -0.01, 24.095], [2.09, 6.159, 18.553], [8.465, 0.412, 19.02], [2.3, 6.53, 24.473], [0.55, 9.023, 22.708], [0.553, 6.502, 22.517], [7.692, 7.555, 15.382], [0.55, 3.773, 22.705], [5.8, 2.656, 22.998], [7.551, -0.011, 24.096], [2.298, 4.088, 24.524], [7.548, 6.503, 22.517], [1.885, 5.296, 20.296], [4.049, 1.252, 22.514], [7.55, 5.239, 24.097], [0.552, 1.251, 22.512], [9.3, 2.655, 22.998], [5.44, 9.976, 15.62], [5.801, 4.084, 24.527], [6.154, 4.997, 19.956], [4.05, 5.239, 24.099], [7.551, 1.251, 22.513], [6.953, 8.34, 17.219], [0.551, 5.239, 24.096], [9.3, 6.526, 24.471], [10.134, 8.284, 18.882], [4.05, 3.774, 22.71], [3.92, 6.93, 18.885], [9.3, 7.905, 23.002], [9.156, 8.06, 17.196], [4.053, 9.026, 22.706], [9.3, 1.275, 24.466], [4.343, 2.528, 18.349], [2.301, 7.906, 23.001], [4.196, 8.606, 20.018], [0.551, -0.01, 24.094], [9.791, 0.397, 17.521], [4.119, 2.037, 20.298], [10.256, 10.032, 19.956], [5.799, 9.333, 24.532], [2.936, 6.966, 15.45], [9.301, 4.086, 24.525], [2.297, 8.731, 20.751], [5.27, 0.754, 17.482], [3.893, 0.139, 19.967], [-0.002, 5.573, 20.739], [5.801, 1.274, 24.465], [7.551, 3.774, 22.708], [5.797, 6.525, 24.473], [5.102, 9.457, 12.911], [9.037, 1.52, 12.996], [6.846, 9.295, 12.487], [5.23, 5.287, 18.021], [0.23, 0.607, 15.038], [8.907, 2.065, 20.163], [6.008, 3.582, 10.683], [4.142, 7.732, 12.18], [6.687, 1.441, 18.866], [9.735, 6.155, 12.909], [4.093, 0.595, 14.203], [6.997, 0.519, 15.372], [5.854, 2.664, 20.944], [4.58, 4.631, 15.656], [8.47, 1.738, 15.534], [2.333, 2.491, 17.256], [3.229, 8.834, 16.587], [0.085, 8.412, 14.849], [5.015, 9.243, 18.119], [9.466, 7.381, 15.638], [-0.026, 4.981, 13.912], [5.11, 6.497, 13.882], [6.864, 6.484, 14.298], [7.456, 0.084, 13.734], [7.452, 7.376, 12.832], [9.577, 3.471, 14.033], [5.852, 1.976, 15.709], [5.816, 3.594, 14.952], [5.296, 6.987, 16.425], [0.023, 2.786, 16.622]]}, "notes_on_the_results": {"known_limit": "Where our DFT code holds a lanthanide's 4f shell in the core, it uses pslibrary's PAW files with an added f projector. That projector was set by agreement with VASP, so a repeat in VASP isn't wholly independent. "}, "run_times": ["melt and quench of 2 cells with the learned potential PET-MAD, 64 runs (174 atoms): 2,247 to 5,195 s each on 4 vCPUs (AMD EPYC, Intel Xeon).", "r²SCAN relaxation in our DFT code, 128 runs (174 atoms): 154 to 872 s each on 16 vCPUs (AMD EPYC, Intel Xeon).", "HSE06 single point in our DFT code, 4 runs (174 atoms): 819 to 1,365 s each on 16 vCPUs (AMD EPYC, Intel Xeon)."]}